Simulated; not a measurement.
{"formula": "BaPbGa4O8", "space_group": "Imm2", "property": "spin–orbit splittings at the band edges", "method": {"name": "r²SCAN with spin–orbit coupling", "program": "dft", "known_error": "In our tests on 11 semiconductors with no atom heavier than tellurium, r²SCAN's split-off energies were typically 5% under the measured ones (in Carrier and Wei, arXiv:cond-mat/0403409), while its gaps are usually too narrow, and its spin splittings have had only one test against measurement (Sakano et al., arXiv:1205.3005)."}, "notes": ["The bands, and so the gap, were made self-consistent with spin–orbit coupling, with no atom moved.", "Coordinates of k are in the reciprocal axes of the conventional cell.", "The remaining notes are on the crystal's structure and ground state.", "The gap in r²SCAN is typically 20 to 30% too narrow, by our tests.", "With spin–orbit coupling a gap in r²SCAN is usually too narrow, so it needn't be nearer the real one than the gap without."], "values": {"r²SCAN_gap_without_the_coupling_eV": 3.9, "r²SCAN_gap_with_the_coupling_eV": 3.75, "valence_top_at": "near k = (0.83, 0, 0)", "conduction_bottom_at": "near k = (0.42, 0, 0)", "valence_spin_splitting_meV": 3, "conduction_spin_splitting_meV": 63}, "structure": {"cell": {"a": 8.497, "b": 9.425, "c": 5.189}, "sites": [["Ba", "2a", 0, 0, 0], ["Pb", "2b", 0, 0.5, 0.4359], ["Ga", "8e", 0.2069, 0.3359, 0.9584], ["O", "4c", 0.1969, 0, 0.5716], ["O", "4d", 0, 0.3347, 0.0667], ["O", "8e", 0.2217, 0.3296, 0.6047]], "relaxed_in": "r²SCAN", "starting_structure": "a calculated one, made by putting other elements into a structure from the Materials Project or the Crystallography Open Database and relaxing it with the learned potential PET-OMat"}, "ground_state": {"method": "r²SCAN", "program": "dft", "energy_above_hull_meV_per_atom": 20, "magnetic_order": "none"}, "notes_on_the_results": {"notes": ["Without the coupling, neither edge is a threefold level that lies clear of the other bands, so no split-off energy is given.", "Spins at the valence edge: the band's two branches lie 2.8 meV apart. The edge lies 0.123 Å⁻¹ from the zone-boundary point k = (0, 1, 0), where time reversal makes them meet, and 8.1 meV higher than the band there. That is more than the splitting, so the edge has been moved by something else, and no linear coefficient describes it.", "Spins at the conduction edge: the band's two branches lie 63 meV apart, with their spins along [0 1 0]. The edge is a valley away from the k-points at which time reversal makes them meet, so it has no linear coefficient. Of such points the band comes nearest to the edge at the zone-boundary point k = (0.5, 0.5, 0), 87 meV higher, near which its branches part by 2αk, with α of 0.23 eV Å along [0 0 1], 0.18 roughly along [0 1 0], and next to nothing at right angles to both."]}, "run_times": {"this_property": ["r²SCAN+SOC single point with band energies (14 atoms, 45 k-points, with a search for the band edges over many further k-points): 35 s on 16 vCPUs (AMD EPYC)."]}}